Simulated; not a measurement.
{"formula": "Ce3OsI3", "space_group": "P2_1/m", "property": "magnetic ground state among collinear orders", "method": {"name": "r²SCAN+rVV10", "program": "dft", "known_error": "On compounds of Ce, Yb and the actinides in our tests, it told rightly whether a magnet has a net moment or is an antiferromagnet in 29 of 41, and gave moments to 30 of 43 that have no magnetic order. Its competing phases and elements may have used any of our builds. Put on one zero, their energies agreed within 0.13 meV per atom in nine of ten, but about one magnetic run in fifty ended in another state."}, "notes": ["The moments are spins alone, and a site's is that within a sphere whose radius is about 0.4 of its atom's shortest bond.", "A label such as Ce1 counts that element's sites, in the structure's order.", "The values with spin–orbit coupling rest on a further run, with no atom moved and the spins started along c. All the others leave it out. A small change in Ce's spin doesn't show that the coupling matters little.", "r²SCAN leaves the 4f electron of trivalent Ce at the Fermi level, which can make an insulator a metal. A partly filled 4f shell has several states in r²SCAN, and a calculation can end in one that is up to 0.1 eV per atom above the lowest.", "The ground state's band edges weren't searched for again with spin–orbit coupling, so its gap with that may be too wide. The ground state's two gaps alone don't show whether spin–orbit coupling has inverted the bands.", "Beside the open 4f shell of trivalent Ce, Eu or Yb, the gap in r²SCAN+rVV10 usually opens at the 4f levels, and was 4 to 8 times too narrow in our tests on five oxides.", "The moment on Ce is the spin alone, without the orbital moment, which opposes the spin and is usually larger."], "caution": "Some of these results are doubtful; see the notes after them.", "structure": {"cell": {"a": 9.199, "b": 4.311, "c": 12.33, "beta": 93.32}, "sites": [["Ce", "2e", 0.0959, 0.25, 0.394], ["Ce", "2e", 0.118, 0.25, 0.8355], ["Ce", "2e", 0.6845, 0.25, 0.3782], ["Os", "2e", 0.1128, 0.25, 0.6244], ["I", "2e", 0.1413, 0.25, 0.1189], ["I", "2e", 0.6081, 0.25, 0.6382], ["I", "2e", 0.6233, 0.25, 0.117]], "relaxed_in": "r²SCAN+rVV10", "starting_structure": "a guess, made by putting other elements into another crystal's structure, and relaxing or resizing it with learned potentials"}, "values": {"magnetic_order": "antiferromagnetic", "kind_of_order_is_decided_in_this_method": true, "net_moment_μB_per_formula_unit": 0.0, "site_moments_μB": {"Ce1": [0.91, -0.91], "Ce2": [1.01, -1.01], "Ce3": [0.98, -0.98], "Os": [0.11, -0.11]}, "with_spin_orbit": {"sizes_of_spin_moments_μB": {"Ce": {"from": 0.87, "to": 0.99}}}, "without_it_on_the_same_k_points": {"sizes_of_spin_moments_μB": {"Ce": {"from": 0.91, "to": 1.01}}}}, "ground_state": {"method": "r²SCAN+rVV10", "program": "dft", "energy_above_hull_meV_per_atom": 0}, "notes_on_the_results": {"notes": ["By their coarse meshes of k-points, the list's energies can be several meV off.", "Learned potentials relaxed some other structures of this formula and put them higher, and DFT didn't calculate them, so one may still be lower.", "Spins are opposed in all of the Ce1–Ce3 pairs at 3.78 Å and in half of the Ce1–Ce1 pairs at 3.89 Å. The spins form alternating (110) layers, 1.1 to 1.4 Å apart. The pairs that I bridges at over 140° are Ce–I–Ce at 6.90 Å (170°), all parallel; and Ce–I–Ce at 6.93 Å (170°), all opposed.", "This is the lowest state found from 16 collinear starts. The list's distances and energies, per Ce, are from rougher runs with fewer k-points, on the structure relaxed from parallel spins. With the two compared states relaxed and with the full k-points, this state lies 31 meV per Ce below the state that parallel spins led to. The order that is lowest in the list has no final run to set against this one, so the pattern of the opposed spins is in doubt. Some spins of a parallel start turned over by themselves, so there is no relaxed parallel state to compare with. One of the rougher runs did end with its spins parallel, at +12.0 on the list's scale. The list leaves out further states, from −0.3 up.", "In its magnetic order, a distortion strains the crystal by up to 0.5% and shifts atoms by up to 0.04 Å, which is averaged out in the structure that is given."]}}